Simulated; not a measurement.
{"formula": "ErAgS2", "space_group": "I4_1md", "property": "Pockels effect", "method": {"name": "r²SCAN perturbation theory for χ⁽²⁾, the Raman tensors, the Born charges and the vibrations at Γ, in a clamped cell at 0 K and at low optical frequency", "program": "Our DFT code, with our own scripts for combining those by Veithen, Gonze and Ghosez's formula", "known_error": "The error of these figures isn't known, since our tests against measurement counted no such run."}, "notes": ["The remaining notes are on the crystal's structure and ground state.", "A real form can lie above another if it is made at high pressure or temperature. DFT can also misrank two forms, as r²SCAN puts rutile above anatase, and hcp Co above bcc.", "Er is calculated as trivalent, with its 4f electrons held in the core, so their moment and levels are left out. Its PAW file is pslibrary's, regenerated with an added f projector that was set by agreement with VASP.", "r²SCAN puts Cu's and Ag's filled d levels too high, so such a compound's gap is typically 0.6 to 1.1 eV too narrow, and can close."], "caution": "Some of these results are doubtful; see the notes after them.", "values": {"largest_r_pm_per_V": null, "largest_n3r_pm_per_V": null, "largest_n3r_over_the_permittivity_along_the_field_pm_per_V": null}, "structure": {"cell": {"a": 5.374, "c": 11.9}, "sites": [["Ag", "4a", 0, 0, 0], ["Er", "4a", 0, 0, 0.462], ["S", "4a", 0, 0, 0.2318], ["S", "4a", 0, 0, 0.6878]], "relaxed_in": "r²SCAN", "starting_structure": "a calculated one from the Materials Project"}, "ground_state": {"method": "r²SCAN", "program": "our DFT code", "energy_above_hull_meV_per_atom": 18, "magnetic_order_without_4f_moments": "none"}, "notes_on_the_results": {"notes": ["This run failed a check, so its figures are only in these notes, as calculated, and aren't given as values. The program's own bound on the numerical error of its third-order response, in r²SCAN, stayed over a quarter of the largest entry on the meshes that were tried. A polar vibration, at 9 cm⁻¹, is too near zero to tell whether the crystal would distort, since for such a vibration a real frequency under 20 cm⁻¹ can't be told from an imaginary one. That vibration's kinetic energy is 87% Ag. The polar vibrations' springs are so weak, above all that of the one at 9 cm⁻¹, that an error of 0.06 eV/Å² in the force constants could change the result by more than a quarter.", "The electrons' response keeps r²SCAN's own gap, which is about 1.3 eV on its k-mesh, though a mesh can miss the band edges. The cell is clamped, as above its acoustic resonances, so the part that a piezoelectric strain adds is left out.", "r in pm/V, with its electrons' and its ions' parts in brackets, and x, y and z along a, b and c: r₅₁ = +8.07 (+0.15, +7.92), r₃₃ = −5.09 (−0.52, −4.57), r₁₃ = +2.77 (+0.14, +2.63), and symmetry gives the rest.", "The largest coefficient for any polarisation of the light and direction of the field is 8.18 pm/V, for light polarised at θ = 42° from z, at any φ, and a field at θ = 79° and at the light's φ plus 180°. The clamped permittivity along that field is 26.1.", "Of that coefficient, taken as positive, the electrons give +0.19 pm/V and the ions +7.99. The ions' largest parts come from the vibrations at 9 cm⁻¹ (+6.18 pm/V, with its kinetic energy 87% on Ag) and 142 cm⁻¹ (+1.74 pm/V, with 89% on S). With the force constants stiffer by an assumed error of 0.06 eV/Å², the largest r would be about 4.12 pm/V. With them as much softer, it could change far more.", "The electrons' refractive index n at low frequency is 2.664 for light polarised across c and 2.536 along it. A field E changes the refractive index n by −n³rE/2.", "The product n³r reaches 143 pm/V, for about the same light and field as r.", "The ratio of n³r to the clamped permittivity along the field reaches 5.55 pm/V, for light polarised at θ = 40° from z, at any φ, and a field at θ = 61° and at the light's φ plus 180°. There n is 2.586, the clamped permittivity is 24.5, and r is 7.85 pm/V, of which the electrons give +0.25 pm/V and the ions +7.60. The ions' largest parts come from the vibrations at 9 cm⁻¹ (+5.44 pm/V, with its kinetic energy 87% on Ag) and 142 cm⁻¹ (+1.53 pm/V, with 89% on S). With the force constants stiffer by an assumed error of 0.06 eV/Å², the r in the largest n³r over the permittivity would be about 4.26 pm/V. With them as much softer, it could change far more.", "The k-points, the basis and the real-space grids leave an error of up to about 40% of the largest entry of χ⁽²⁾ or of the Raman tensors. That is the program's own bound, whose part from the k-points was 2 to 25 times the true error in our tests.", "The remaining notes are on the crystal's structure and ground state.", "The crystal lies 18 meV per atom above another structure of this formula, one built by analogy in space group Pnma."]}, "run_times": {"this_property": ["Our DFT code, r²SCAN DFPT Raman tensors and χ⁽²⁾ with their ground state, 2 runs (8 atoms, 6×6×6 non-uniform k-mesh for the field's response in a reduced basis): 5.6 min (6×6×6 k-mesh) and 6.4 min (5×5×5 k-mesh) on 16 vCPUs (AMD EPYC).", "Our DFT code, r²SCAN DFPT Γ-point phonons, permittivity and Born charges with their ground state (8 atoms, 75 k-points, 144-point k-mesh for the field's response in a reduced basis, 672-point k-mesh for the sum of the electric susceptibility): 2.3 min on 16 vCPUs (AMD EPYC).", "Our DFT code, r²SCAN DFPT Γ-point phonons with their ground state (8 atoms, 392 k-points): 4.2 min on 16 vCPUs (AMD EPYC).", "Together these used 4.9 vCPU-hours."]}}